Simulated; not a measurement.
{"material": "amorphous Ni₅₀Al₂₉B₁₂Si₉", "nominal_atomic_percent": {"Al": 29.0, "B": 12.0, "Ni": 50.0, "Si": 9.0}, "how_its_cells_were_made": "The learned potential PET-MAD-S 1.6 cooled 6 melts of about 100 atoms (starting temperature 2300 to 2900 K) at 64 to 80 K/ps, with its pressure corrected to DFT's, to 45% of their starting temperature, and then to 300 K in a few ps. VASP, in r²SCAN at one k-point, without spin, then relaxed each glass's atoms and volume at 0 K. So fast a quench leaves more disorder than a real glass has, and the composition may really crystallise or unmix.", "cell": "Number 2 of 6. One cell's values scatter about the glass's.", "atoms_in_the_cell": {"Al": 30, "B": 12, "Ni": 51, "Si": 9}, "structure": {"method": "A learned potential's quench, relaxed in r²SCAN by VASP.", "cubic_cell_side_angstrom": 10.478, "positions_angstrom": {"Al": [[8.11, 3.93, 2.79], [7.37, 8.15, 0.76], [0.4, 8.76, 8.91], [3.2, 4.38, 9.25], [1.51, 3.71, 6.69], [0.23, 4.08, 9.96], [8.5, 6.57, 2.6], [10.36, 10.26, 4.36], [6.69, 2.15, 0.55], [3.45, 7.52, 8.94], [6.53, 9.0, 7.31], [1.9, 7.88, 0.73], [6.41, 5.51, 4.34], [9.79, 6.82, 0.05], [1.63, 4.37, 3.59], [8.19, 3.25, 9.24], [3.98, 8.64, 3.85], [4.64, 7.74, 1.27], [2.12, 5.23, 1.07], [5.71, 2.63, 3.32], [1.61, 8.14, 5.07], [1.01, 0.98, 6.85], [6.28, 4.16, 6.83], [8.76, 0.22, 7.97], [7.04, 5.94, 9.21], [2.55, 0.65, 2.49], [10.32, 1.37, 9.9], [9.92, 8.88, 1.95], [4.29, 5.23, 2.7], [9.38, 7.18, 6.79]], "B": [[0.63, 5.82, 7.49], [1.25, 7.4, 7.3], [3.3, 2.4, 0.93], [2.24, 1.28, 0.18], [4.88, 5.73, 6.22], [10.14, 5.63, 3.8], [5.14, 2.09, 7.85], [9.99, 4.75, 6.72], [8.82, 3.55, 6.35], [6.4, 4.49, 0.29], [7.26, 9.59, 9.43], [10.35, 2.75, 2.79]], "Ni": [[4.52, 4.19, 4.88], [0.42, 6.81, 2.31], [9.99, 3.73, 4.6], [1.59, 9.06, 2.87], [4.51, 7.7, 6.58], [8.79, 1.63, 3.5], [2.37, 9.1, 7.23], [6.33, 7.81, 2.97], [7.51, 2.24, 7.19], [10.28, 4.58, 1.96], [1.81, 2.36, 8.86], [0.15, 0.79, 2.19], [4.95, 5.74, 8.15], [3.86, 3.54, 7.17], [3.43, 9.76, 0.51], [5.75, 3.51, 9.12], [0.88, 5.85, 5.38], [9.09, 2.55, 1.09], [4.86, 3.58, 1.12], [8.09, 9.61, 3.4], [6.84, 6.57, 6.77], [10.0, 2.82, 7.83], [1.12, 1.98, 4.24], [6.07, 9.38, 4.92], [5.4, 1.91, 5.9], [1.06, 10.09, 0.4], [2.61, 6.84, 3.05], [4.51, 0.6, 3.99], [8.66, 5.54, 5.2], [6.45, 5.66, 1.86], [8.35, 4.91, 0.48], [3.32, 2.89, 2.95], [2.33, 10.43, 4.96], [9.42, 1.49, 5.85], [2.68, 5.91, 7.16], [4.83, 1.14, 1.58], [9.12, 9.64, 10.28], [1.34, 2.77, 1.26], [4.11, 1.61, 9.7], [8.28, 7.96, 8.73], [8.41, 9.51, 5.88], [5.79, 7.95, 9.49], [4.44, 9.7, 8.43], [4.72, 5.74, 0.07], [1.37, 6.32, 9.34], [6.43, 0.89, 8.8], [0.1, 9.21, 6.58], [3.41, 1.14, 7.25], [9.35, 5.43, 8.56], [7.4, 3.22, 4.92], [9.79, 7.75, 4.35]], "Si": [[6.0, 10.02, 2.62], [8.42, 0.44, 1.55], [7.57, 7.68, 4.91], [3.32, 6.14, 5.0], [3.19, 2.24, 5.19], [5.53, 10.17, 10.43], [2.39, 0.03, 9.03], [7.29, 0.87, 5.13], [4.29, 9.97, 6.11]]}}, "density": {"method": "The volume that VASP's r²SCAN gave after the learned potential's quench.", "known_error": "Against 31 measured amorphous metals it was 3% high on average, and its root-mean-square error in a change was 9%.", "g_per_cm3": 6.04}, "resistivity": {"method": "Calculated by the Kubo–Greenwood formula, in r²SCAN without spin, by our plane-wave PAW DFT code, at 500 eV on a shifted 3×3×3 mesh. The formula's delta function is broadened to a half-width of 0.1 eV at 1/e of its height. The conductivity is averaged over the axes. The structure is VASP's relaxed one, with no thermal motion, so the temperature enters only by the Fermi function. Spin–orbit coupling, localisation beyond the cell, and a real sample's impurities, voids and surfaces are left out.", "known_error": "It narrowly missed our bar on 93 measured amorphous metals with under 40% of Mn, Fe and Co. It was about 10% low on average, and the root-mean-square error of the logarithm was 26% (32% among films), against 53% for one constant. By a split made afterwards, the 71 that are based on transition metals give 21% against 28%, with 83% of clearly different pairs in the right order, where our bar is 85%. All ten that measure over 300 µΩ cm came out at 0.4 to 0.7 of that. Only one of the 93 held nitrogen, and none was a boride or phosphide of an early transition metal.", "cautions": ["Some of these results are doubtful; see the notes after them."], "at_300_k_microohm_cm": 165.0, "at_other_broadenings_microohm_cm": {"0.05 eV": 173.0, "0.2 eV": 163.0, "0.4 eV": 160.0}, "notes_on_the_results": {"cautions": ["In this cell, Bragg reflections are stronger than in most of our glasses, and such partial order can lower the resistivity.", "Among the checked alloys that were calculated at 100 to 200 µΩ cm, one constant did as well as this method (22%), so a small difference from another such alloy may not be real."]}}, "density_of_states": {"method": "Our sums over the same levels, in r²SCAN without spin, by our plane-wave PAW DFT code, each broadened by exp(−x²/s²) with s = 0.15 eV, and counting both spins.", "known_error": "It wasn't checked against measurements. A measured Sommerfeld coefficient is larger than the bare one, by the electrons' coupling to vibrations and spins.", "at_the_fermi_level_per_ev_and_atom": 0.35}, "run_times": ["r²SCAN ground state and Kubo–Greenwood sums in our DFT code (102 atoms): 137 s on 16 vCPUs (AMD EPYC)."]}